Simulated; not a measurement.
{"formula": "Cs2RbSr2Br7", "space_group": "I4/mmm", "property": "effective masses", "method": {"name": "r²SCAN+rVV10 without spin–orbit coupling or phonons, as the bare bands' conductivity masses, averaged over each edge's carriers at 300 K", "program": "The DFT code and BoltzTraP2 26.3.1", "known_error": "We have no test on bands as narrow as its holes', whose masses depend strongly on the functional, and whose real carriers often hop as small polarons, while in our tests the electrons' masses of 12 semiconductors were 8% off HSE06's."}, "notes": ["A carrier's mass is the harmonic mean over directions.", "The distance to the next band is the least at one k-point, among the states within 0.1 eV of the edge.", "Coordinates of k are in the reciprocal axes of the conventional cell.", "The remaining notes are on the crystal's structure and ground state.", "The gap of a halide in r²SCAN+rVV10 is typically 25 to 35% too narrow, by our tests."], "values": {"electron_mass_mₑ": 0.4, "electron_masses_by_direction_mₑ": {"in the ab plane": 0.39, "along c": 0.42}, "electron_density_of_states_mass_mₑ": 0.39, "effective_density_of_conduction_states_at_300_K_per_cm3": 6.1e+18, "conduction_bottom_at": "Γ", "distance_to_the_next_conduction_band_eV": 0.57, "hole_mass_mₑ": 5.0, "hole_masses_by_direction_mₑ": {"in the ab plane": 4.2, "along c": 8.2}, "hole_density_of_states_mass_mₑ": 6.9, "effective_density_of_valence_states_at_300_K_per_cm3": 4.5e+20, "valence_top_at": "zone-boundary point k = (0.5, 0.5, 0)", "distance_to_the_next_valence_band_eV": 0.0}, "structure": {"cell": {"a": 5.875, "c": 29.508}, "sites": [["Cs", "4e", 0, 0, 0.1798], ["Rb", "2a", 0, 0, 0], ["Sr", "4e", 0, 0, 0.3991], ["Br", "2b", 0, 0, 0.5], ["Br", "4e", 0, 0, 0.2988], ["Br", "8g", 0, 0.5, 0.0941]], "relaxed_in": "r²SCAN+rVV10", "starting_structure": "a calculated one from the Alexandria database"}, "ground_state": {"method": "r²SCAN+rVV10", "program": "dft", "energy_above_hull_meV_per_atom": 64, "magnetic_order": "none"}, "run_times": {"this_property": ["r²SCAN+rVV10 single point with band energies, 2 runs (12 atoms, 25 k-points): 10 s (bands at 1 k-point) and 19 s (bands at 18 k-points) on 4 vCPUs (Intel Xeon).", "r²SCAN+rVV10 single point with band energies, 5 runs (12 atoms, 25 k-points): from 15 s (bands at 144 k-points) to 38 s (bands at 320 k-points) on 16 vCPUs (Intel Xeon), summing to 2.1 min.", "BoltzTraP2, band interpolation and Boltzmann transport (12 atoms, 11 bands, 270 irreducible k-points): 5 s on 4 vCPUs (AMD EPYC).", "Together these used 36 vCPU-minutes."]}}